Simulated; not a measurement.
{"formula": "CdSnAs2", "space_group": "I-42d", "property": "Seebeck coefficient against doping and temperature", "of": {"carriers": "holes"}, "method": {"name": "Boltzmann equation at a constant relaxation time, on HSE06's bands with spin–orbit coupling, as our own script fitted them to its levels and r²SCAN's", "program": "The DFT code and BoltzTraP2 26.3.1", "known_error": "In our tests on five undoped semimetals at 300 K, it had the wrong sign in two, and missed the measured coefficients by 8 to 79 μV/K, while it gave another, Fe₂VAl, a false gap of about 1 eV. In our tests on 16 doped crystals with gaps under 1 eV in r²SCAN, it missed 66 measured coefficients by 20 μV/K in the median, and nine in ten by under 70."}, "notes": ["BoltzTraP2 interpolated the bands from 115 k-points that symmetry leaves distinct, and misses further points near the edges by about 11 meV.", "The undoped values hang on the gap, and the coefficient above all on the assumption that electrons and holes have the same relaxation time. At 300 K they hold only for a perfect crystal, since a real one's defects can outnumber so few carriers.", "Each mass is that of one parabolic band with as many holes and the same conductivity or Seebeck coefficient. Those are of the holes alone, and count the undoped crystal's own among them.", "The values without an axis are for grains of all orientations side by side.", "While one sign of carrier conducts, the coefficient depends on how the relaxation time changes with energy, and not on its length. The second set of values has scattering in proportion to the density of states, which in doped crystals missed measurements by more, nearly always falling short, and sometimes had the wrong sign.", "Doping only moves the Fermi level in the static crystal's bands, which is crude at 10²¹ per cm³. Phonon drag and polarons are left out, and whether the crystal can be so doped or so heated isn't calculated."], "caution": "Some of these results are doubtful; see the notes after them.", "values": {"net_doping_per_cm3": [1e+18, 1e+19, 1e+20, 1e+21], "seebeck_coefficient_microvolt_per_K": {"300 K": [369, 204, 92, 38], "600 K": [183, 323, 170, 74], "900 K": [-78, 299, 231, 104]}, "seebeck_coefficient_with_scattering_by_density_of_states_microvolt_per_K": {"300 K": [209, 78, 39, 14], "600 K": [-275, -9, 73, 28], "900 K": [-143, -223, 34, 41]}, "seebeck_coefficient_by_axis_microvolt_per_K": {"a": {"300 K": [401, 221, 91, 39], "600 K": [190, 330, 169, 75], "900 K": [-77, 303, 232, 105]}, "c": {"300 K": [331, 177, 93, 36], "600 K": [172, 311, 170, 71], "900 K": [-80, 290, 230, 102]}}, "conductivity_over_relaxation_time_1e18_per_ohm_m_s": {"300 K": [0.092, 0.79, 6.2, 49], "600 K": [0.11, 0.66, 5.9, 48], "900 K": [0.55, 0.7, 5.5, 47]}, "conductivity_over_relaxation_time_by_axis_1e18_per_ohm_m_s": {"a": {"300 K": [0.074, 0.72, 6.1, 48], "600 K": [0.11, 0.63, 5.7, 47], "900 K": [0.53, 0.67, 5.4, 46]}, "c": {"300 K": [0.13, 0.94, 6.3, 51], "600 K": [0.13, 0.72, 6.1, 50], "900 K": [0.61, 0.75, 5.8, 49]}}, "undoped_seebeck_coefficient_microvolt_per_K": {"300 K": -350, "600 K": -181, "900 K": -125}, "undoped_seebeck_coefficient_with_scattering_by_density_of_states_microvolt_per_K": {"300 K": -405, "600 K": -184, "900 K": -120}, "undoped_seebeck_coefficient_by_axis_microvolt_per_K": {"a": {"300 K": -364, "600 K": -182, "900 K": -126}, "c": {"300 K": -330, "600 K": -180, "900 K": -125}}, "undoped_conductivity_over_relaxation_time_1e18_per_ohm_m_s": {"300 K": 0.0054, "600 K": 0.18, "900 K": 0.68}, "undoped_conductivity_over_relaxation_time_by_axis_1e18_per_ohm_m_s": {"a": {"300 K": 0.0049, "600 K": 0.17, "900 K": 0.64}, "c": {"300 K": 0.0064, "600 K": 0.2, "900 K": 0.74}}, "undoped_carriers_of_each_sign_per_cm3": {"300 K": 5400000000000000.0, "600 K": 2.4e+17, "900 K": 1.2e+18}, "fermi_level_below_the_valence_band_top_eV": {"300 K": [-0.03, 0.04, 0.15, 0.41], "600 K": [-0.15, -0.03, 0.12, 0.4], "900 K": [-0.26, -0.13, 0.07, 0.38]}, "conductivity_mass_in_electron_masses": {"300 K": [0.31, 0.36, 0.46, 0.57], "600 K": [0.42, 0.43, 0.48, 0.58], "900 K": [0.48, 0.48, 0.51, 0.6]}, "seebeck_mass_in_electron_masses": {"300 K": [0.38, 0.46, 0.7, 1.3], "600 K": [0.62, 0.64, 0.79, 1.3], "900 K": [0.8, 0.81, 0.91, 1.3]}, "highest_power_factor_over_relaxation_time_1e10_W_per_m_K2_s": {"300 K": 7.2, "600 K": 26, "900 K": 51}, "doping_at_that_power_factor_per_cm3": {"300 K": 1e+21, "600 K": 1e+21, "900 K": 1e+21}, "seebeck_coefficient_at_that_power_factor_microvolt_per_K": {"300 K": 38, "600 K": 74, "900 K": 104}, "with_a_coefficient_of_at_least_100_microvolt_per_K": {"highest_power_factor_over_relaxation_time_1e10_W_per_m_K2_s": {"300 K": 5.1, "600 K": 24}, "doping_at_that_power_factor_per_cm3": {"300 K": 8e+19, "600 K": 4e+20}, "seebeck_coefficient_at_that_power_factor_microvolt_per_K": {"300 K": 101, "600 K": 101}}, "gap_of_these_bands_eV": 0.25}, "structure": {"cell": {"a": 6.115, "c": 11.967}, "sites": [["Cd", "4a", 0, 0, 0], ["Sn", "4b", 0, 0, 0.5], ["As", "8d", 0.2541, 0.25, 0.125]], "relaxed_in": "r²SCAN+rVV10", "starting_structure": "a calculated one from the Materials Project"}, "ground_state": {"method": "r²SCAN+rVV10", "program": "dft", "energy_above_hull_meV_per_atom": 0, "magnetic_order": "none"}, "notes_on_the_results": {"notes": ["The bands are r²SCAN's, corrected by a fit to HSE06's own levels at 59 k-points. Near the edges the fit misses a point that is left out of it by about 18 meV, on average.", "The bands have a gap of 0.25 eV, against a gap of 0.02 eV in r²SCAN with spin–orbit coupling. HSE06 was made self-consistent on a thin k-mesh, which can widen a narrow gap by about 0.05 eV.", "Within 0.3 eV of their top, the valence bands have maxima at Γ (one valley) and at Γ (one valley, 0.08 eV lower).", "If the real crystal has a gap, even HSE06 may leave it too narrow or closed, since the structure was relaxed without one, which can move the bonds that set it.", "The undoped crystal's own electrons and holes change the coefficient by 10 μV/K or more up to 10¹⁸ per cm³ at 600 K and up to 10¹⁹ at 900 K, and the second set's often at heavier doping and lower temperature too. Those values, of which some even have their sign reversed, hang on the gap, and on giving electrons and holes the same relaxation time.", "The highest power factor is sought among the dopings of 10¹⁷ to 10²¹ per cm³ that give the coefficient the carriers' own sign, and leave the Fermi level within 0.5 eV of the gap. At 300, 600 and 900 K it is still rising at one of those limits. At 300 and 600 K its coefficient is under 100 μV/K in size, so the carriers' own conduction of heat would leave a poor thermoelectric.", "The remaining notes are on the crystal's structure and ground state.", "The ground state's bands, in r²SCAN+rVV10, touch or overlap only slightly, and that functional can close a real gap."]}, "run_times": {"this_property": ["r²SCAN single point, 2 runs (8 atoms): 5 s (75 k-points) and 22 s (432 k-points) on 4 vCPUs.", "r²SCAN single point with band energies, 2 runs (8 atoms, 200 k-points): 9 s (bands at 112 k-points) and 19 s (bands at 301 k-points) on 16 vCPUs (AMD EPYC).", "r²SCAN single point with band energies, 2 runs (8 atoms, 200 k-points): 15 s (bands at 3 k-points) and 15 s (bands at 15 k-points) on 4 vCPUs.", "r²SCAN+SOC single point with band energies, 5 runs (8 atoms, 245 k-points): from 36 s (bands at 27 k-points) to 2.4 min (bands at 109 k-points) on 16 vCPUs, summing to 5.7 min.", "Gaussian-process model of a hybrid's correction to the bands, 5 runs: 1 to 2 s each on 4 vCPUs (AMD EPYC), summing to 6 s.", "HSE06+SOC single point with band energies, 4 runs (8 atoms, 16 k-points, light settings): from 4.2 min to 6.3 min (both of those: bands at 12 k-points) on 16 vCPUs, summing to 22 min.", "BoltzTraP2, band interpolation and Boltzmann transport (8 atoms, 10 bands, 115 irreducible k-points): 8 s on 4 vCPUs (AMD EPYC).", "BoltzTraP2, band interpolation and search for valleys (8 atoms, 10 bands, 115 irreducible k-points): 7 s on 4 vCPUs (AMD EPYC).", "Together these used 7.5 vCPU-hours."]}}